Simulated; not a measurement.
{"formula": "Sc4AuC3", "space_group": "P6_3/mmc", "property": "optical response and colour of a metal", "method": {"name": "r²SCAN", "program": "dft", "known_error": "In our tests on 21 metals, its reflectance near 633 nm missed the measured one by 4 percentage points in the median, but by 19 to 28 in copper, TiN and AuAl₂, and in an earlier test by 38 in VN."}, "notes": ["The spectrum is that of independent particles, without local fields or spin–orbit coupling. The free electrons' damping isn't calculated, but taken as 0.1 eV. The transitions between bands are smeared by 0.1 eV, and their lifetimes, which would smooth peaks and dips, are left out.", "A reflectance is a flat surface's at normal incidence, and the colour is that of its mirror reflection in daylight. They and ε are means over polarisations. The film is free-standing and has that mean ε, and the sunlight is AM1.5G. The sphere is far smaller than the wavelength, and a value for a range is a mean over photon energy.", "The lowest plasmon is taken as the first energy at which ε₁ rises through zero with an ε₂ under 2, or under 5 if that zero is sharp. The strongest peak of energy loss can lie far higher. Over 8 eV ε₁ often grazes zero, so the plasmon can be many eV wide, and another zero could have counted. Its energy hasn't been tested against measurement."], "values": {"unscreened_plasma_energy_of_free_electrons_eV": 2.64, "least_unscreened_plasma_energy_over_polarisations_eV": 1.3, "polarisation_of_plasmon_and_onset": "across c", "lowest_plasmon_eV": 12.1, "interband_onset_eV": null, "reflectance_percent": {"450 nm": 51, "550 nm": 63, "633 nm": 61, "650 nm": 60}, "permittivity_at_633_nm": {"ε1": -2.1, "ε2": 30}, "interband_ε2": {"0.5 eV": 17, "0.75 eV": 27, "1 eV": 13, "1.25 eV": 19, "1.5 eV": 32, "2 eV": 29, "3 eV": 6.4, "5 eV": 5.2}, "plasmonic_quality_−ε1/ε2_at_633_nm": 0.07, "colour_CIELAB": {"L*": 83, "a*": -3, "b*": 10, "C*": 10}, "sunlight_absorbed_by_an_opaque_piece_percent": 45, "daylight_through_a_10_nm_film_percent": 23, "width_of_hyperbolic_range_eV": 0.0, "absorption_of_a_small_sphere_in_water_um2_per_um3": {"400 to 700 nm": 21, "700 to 1350 nm": 3.6}, "mean_interband_ε2_from_800_to_2500_nm": 21}, "structure": {"cell": {"a": 3.342, "c": 24.596}, "sites": [["Sc", "4e", 0, 0, 0.158], ["Sc", "4f", "1/3", "2/3", 0.0554], ["Au", "2c", "1/3", "2/3", 0.25], ["C", "2a", 0, 0, 0], ["C", "4f", "1/3", "2/3", 0.615]], "relaxed_in": "r²SCAN", "starting_structure": "a calculated one from the Open Quantum Materials Database"}, "ground_state": {"method": "r²SCAN", "program": "dft", "energy_above_hull_meV_per_atom": 99, "magnetic_order": "none"}, "notes_on_the_results": {"notes": ["The free electrons' plasma energy is 2.64 eV (3.1 across c and 1.3 along c). The plasmon is given for light polarised across c, where the crystal conducts best. That polarisation's ε₁ first rises through zero at 0.54 eV, but with an ε₂ of 28 that is too damped to count as a plasmon. The lowest zero that is sharp, or has little loss, is the plasmon at 12.10 eV.", "Up to 8 eV, the mean ε₂ of the transitions between bands has local peaks of 32 at 0.7 eV, 34 at 1.6 eV, 11 at 3.4 eV and 8.0 at 5.8 eV. For light polarised across c, the ε₂ of the transitions between bands is already over 1 at 0.3 eV, the lowest energy that is looked at, so no onset is given. A clear window, in which it stays under 1 just above the plasmon, is looked for only where the plasmon lies under 5 eV.", "At 633 nm, depending on the polarisation, it reflects 59% across c and 64% along c, a contrast of 5 points.", "Between 0.5 and 5 eV, a small sphere of it in water absorbs with its most prominent peak at 3.72 eV, where its cross-section for each volume is 58 μm² per μm³ and ε is −0.45 + 4.1i for the polarisation that absorbs most. The sphere's plasmon needs ε₁ near −3.5 and a small ε₂.", "From 3.00 eV to 3.38 eV, ε₁ is negative for one polarisation and positive for another, and that is the widest of several such stretches. But to count as hyperbolic it has to be larger in size than ε₂ in both, and no such range is 0.05 eV wide. Within that stretch it comes nearest at 3.19 eV, where ε is 3.7 + 7.4i across c and −2.4 + 4.7i along c."]}, "run_times": {"this_property": ["r²SCAN single point with independent-particle optics (16 atoms, 338 k-points, 189 bands, k·p interpolation between the k-points): 3.6 min on 4 vCPUs (Intel Xeon)."]}}